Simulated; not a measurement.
{"material": "amorphous SrTiO₃ on GaN", "family": "amorphous insulators on GaN and silicon carbide", "design": {"channel": "GaN", "host": "Ti", "guest": "Sr", "share": 0.5, "nitrogen": 0}, "what": "one periodic stack of amorphous SrTiO₃ and GaN(0001), with two interfaces", "formula": "Ga120Sr22Ti22H18N120O75", "method": "Quenched from the melt with the learned potential PET-MAD, and partly relaxed in r²SCAN with the channel's inner planes held. The barriers use this stack's line-up, HSE06 edges for the channel, and dielectric-dependent PBE0 edges for the vibrating glass. The channel is two mirrored halves, whose backs are capped with hydrogen and face each other across a gap.", "check_against_measurements": {"summary": "Barriers for holes were compared with 18 photoemission values from three groups, mostly of simple oxides on GaN. A change of insulator within one group's values was 0.63 eV off, against 1.03 eV for predicting no change, but among the metal oxides alone it was hardly better than predicting no change. Barriers for electrons failed the same check (1.6 eV off, no better than no change), and oxynitrides, the interface's own dipole and the other properties are unchecked.", "properties": {"barrier for holes": {"bar": "missed, with an error in a change of 0.63 eV, where 0.5 was allowed and predicting no change gives 1.03", "least_change_taken_as_resolved": "0.65 eV"}}, "failed": {"barrier for electrons": "an error in a change of 1.63 eV, against a bar of 0.50 and 1.60 for predicting no change"}}, "known_limit": "Against 12 measured cases on GaN and SiC, ten of this method's conduction edges were within about 0.8 eV, as often high as low. MgO's was about 3 eV too low, and that of an oxide of Al and Ti 1.5 eV too high. So a change in the barrier for electrons between insulators was no better than predicting none.", "caveats": ["By our own rule, a cell is partly crystallised if its cations' strongest Bragg peak is over half a perfect crystal's. Glassy ones have 0.15 to 0.4 of it, and some lie between.", "The hybrid's gaps of these glasses can miss those of real films by about 2 eV either way. Silica's is 9.9 eV against a measured 8.9 (Afanas'ev and Stesmans, 2000), and MgO's barriers on GaN are 2.3 eV for holes and 0.1 for electrons, against a measured 1.2 and 2.8 (Supardan and colleagues, 2019)."], "against_photoemission": "This very pair wasn't compared. In the check's TiO₂ on GaN, the insulator's conduction edge over the channel's valence edge is 0.53 eV above one group's measured value, and the barrier for holes is 0.34 eV above one group's measured value. This design may miss by another amount.", "quench_ps": 13.8, "partly_crystallised": false, "strongest_bragg_peak_of_the_cations": 0.195, "barriers_ev": {"electrons": 1.757, "holes": 0.835}, "r2scan_gap_at_one_k_point_ev": 2.4, "largest_force_left_ev_angstrom": 0.261, "structure_from_learned_potential": {"lattice_angstrom": [[9.567, 5.524, 0.0], [-9.567, 5.524, 0.0], [0.0, 0.0, 48.739]], "sites_fractional": [["Ga", 0.9991, 0.5016, 0.5741], ["Ga", 0.1702, 0.8339, 0.578], ["Ga", 0.9946, 0.9935, 0.5753], ["Ga", 0.1667, 0.3373, 0.5736], ["Ga", 0.3369, 0.6676, 0.5756], ["Ga", 0.3191, 0.1637, 0.5788], ["Ga", 0.4963, 0.4958, 0.576], ["Ga", 0.6632, 0.8327, 0.5691], ["Ga", 0.5037, 0.0015, 0.5781], ["Ga", 0.6644, 0.329, 0.5758], ["Ga", 0.8356, 0.6626, 0.577], ["Ga", 0.8437, 0.1724, 0.5782], ["N", 0.1699, 0.668, 0.5629], ["N", 0.3357, 0.005, 0.5645], ["N", 0.1587, 0.1646, 0.5623], ["N", 0.3345, 0.501, 0.5615], ["N", 0.4982, 0.8344, 0.5614], ["N", 0.4943, 0.3268, 0.564], ["N", 0.667, 0.665, 0.5639], ["N", 0.8313, 0.0004, 0.5627], ["N", 0.6729, 0.1667, 0.5638], ["N", 0.8287, 0.4968, 0.5618], ["N", 0.0001, 0.8301, 0.5632], ["N", 0.0009, 0.3356, 0.5614], ["Ga", 0.1672, 0.6673, 0.5227], ["Ga", 0.3338, 0.0012, 0.5238], ["Ga", 0.1666, 0.1665, 0.5224], ["Ga", 0.3335, 0.5004, 0.522], ["Ga", 0.498, 0.8338, 0.5215], ["Ga", 0.4986, 0.3312, 0.5233], ["Ga", 0.667, 0.6646, 0.5223], ["Ga", 0.8349, 0.0024, 0.522], ["Ga", 0.6678, 0.1664, 0.5234], ["Ga", 0.8324, 0.4992, 0.5222], ["Ga", 0.0005, 0.8325, 0.523], ["Ga", 0.9997, 0.3334, 0.522], ["N", 0.0, 0.5, 0.5093], ["N", 0.1667, 0.8333, 0.5093], ["N", 0.0, 0.0, 0.5093], ["N", 0.1667, 0.3333, 0.5093], ["N", 0.3333, 0.6667, 0.5093], ["N", 0.3333, 0.1667, 0.5093], ["N", 0.5, 0.5, 0.5093], ["N", 0.6667, 0.8333, 0.5093], ["N", 0.5, 0.0, 0.5093], ["N", 0.6667, 0.3333, 0.5093], ["N", 0.8333, 0.6667, 0.5093], ["N", 0.8333, 0.1667, 0.5093], ["Ga", 0.0, 0.5, 0.4691], ["Ga", 0.1667, 0.8333, 0.4691], ["Ga", 0.0, 0.0, 0.4691], ["Ga", 0.1667, 0.3333, 0.4691], ["Ga", 0.3333, 0.6667, 0.4691], ["Ga", 0.3333, 0.1667, 0.4691], ["Ga", 0.5, 0.5, 0.4691], ["Ga", 0.6667, 0.8333, 0.4691], ["Ga", 0.5, 0.0, 0.4691], ["Ga", 0.6667, 0.3333, 0.4691], ["Ga", 0.8333, 0.6667, 0.4691], ["Ga", 0.8333, 0.1667, 0.4691], ["N", 0.1667, 0.6667, 0.456], ["N", 0.3333, 1.0, 0.456], ["N", 0.1667, 0.1667, 0.456], ["N", 0.3333, 0.5, 0.456], ["N", 0.5, 0.8333, 0.456], ["N", 0.5, 0.3333, 0.456], ["N", 0.6667, 0.6667, 0.456], ["N", 0.8333, 1.0, 0.456], ["N", 0.6667, 0.1667, 0.456], ["N", 0.8333, 0.5, 0.456], ["N", 0.0, 0.8333, 0.456], ["N", 1.0, 0.3333, 0.456], ["Ga", 0.1667, 0.6667, 0.4158], ["Ga", 0.3333, 1.0, 0.4158], ["Ga", 0.1667, 0.1667, 0.4158], ["Ga", 0.3333, 0.5, 0.4158], ["Ga", 0.5, 0.8333, 0.4158], ["Ga", 0.5, 0.3333, 0.4158], ["Ga", 0.6667, 0.6667, 0.4158], ["Ga", 0.8333, 1.0, 0.4158], ["Ga", 0.6667, 0.1667, 0.4158], ["Ga", 0.8333, 0.5, 0.4158], ["Ga", 0.0, 0.8333, 0.4158], ["Ga", 1.0, 0.3333, 0.4158], ["N", 0.0, 0.5, 0.4027], ["N", 0.1667, 0.8333, 0.4027], ["N", 0.0, 0.0, 0.4027], ["N", 0.1667, 0.3333, 0.4027], ["N", 0.3333, 0.6667, 0.4027], ["N", 0.3333, 0.1667, 0.4027], ["N", 0.5, 0.5, 0.4027], ["N", 0.6667, 0.8333, 0.4027], ["N", 0.5, 0.0, 0.4027], ["N", 0.6667, 0.3333, 0.4027], ["N", 0.8333, 0.6667, 0.4027], ["N", 0.8333, 0.1667, 0.4027], ["Ga", 0.0, 0.5, 0.3625], ["Ga", 0.1667, 0.8333, 0.3625], ["Ga", 0.0, 0.0, 0.3625], ["Ga", 0.1667, 0.3333, 0.3625], ["Ga", 0.3333, 0.6667, 0.3625], ["Ga", 0.3333, 0.1667, 0.3625], ["Ga", 0.5, 0.5, 0.3625], ["Ga", 0.6667, 0.8333, 0.3625], ["Ga", 0.5, 0.0, 0.3625], ["Ga", 0.6667, 0.3333, 0.3625], ["Ga", 0.8333, 0.6667, 0.3625], ["Ga", 0.8333, 0.1667, 0.3625], ["N", 0.1667, 0.6667, 0.3494], ["N", 0.3333, 1.0, 0.3494], ["N", 0.1667, 0.1667, 0.3494], ["N", 0.3333, 0.5, 0.3494], ["N", 0.5, 0.8333, 0.3494], ["N", 0.5, 0.3333, 0.3494], ["N", 0.6667, 0.6667, 0.3494], ["N", 0.8333, 1.0, 0.3494], ["N", 0.6667, 0.1667, 0.3494], ["N", 0.8333, 0.5, 0.3494], ["N", 0.0, 0.8333, 0.3494], ["N", 1.0, 0.3333, 0.3494], ["H", 0.3333, 1.0, 0.3285], ["H", 0.1667, 0.1667, 0.3285], ["H", 0.3333, 0.5, 0.3285], ["H", 0.5, 0.8333, 0.3285], ["H", 0.6667, 0.6667, 0.3285], ["H", 0.6667, 0.1667, 0.3285], ["H", 0.8333, 0.5, 0.3285], ["H", 0.0, 0.8333, 0.3285], ["H", 1.0, 0.3333, 0.3285], ["Ga", 0.0037, 0.5014, 0.9983], ["Ga", 0.1733, 0.835, 0.9955], ["Ga", 0.9989, 0.0038, 0.9999], ["Ga", 0.1694, 0.3339, 0.9989], ["Ga", 0.3334, 0.6669, 0.0008], ["Ga", 0.3363, 0.1603, 0.9993], ["Ga", 0.5055, 0.5023, 0.9984], ["Ga", 0.6682, 0.8335, 0.002], ["Ga", 0.4999, 0.9968, 0.0009], ["Ga", 0.6662, 0.3325, 0.0073], ["Ga", 0.8354, 0.6713, 0.998], ["Ga", 0.8354, 0.1677, 0.0004], ["N", 0.1654, 0.6671, 0.0125], ["N", 0.3343, 0.997, 0.0136], ["N", 0.1719, 0.1685, 0.0121], ["N", 0.3377, 0.4998, 0.0122], ["N", 0.5009, 0.832, 0.0144], ["N", 0.4993, 0.3338, 0.0131], ["N", 0.6691, 0.6655, 0.0135], ["N", 0.8325, 0.001, 0.0142], ["N", 0.6671, 0.1663, 0.0137], ["N", 0.8355, 0.5019, 0.0116], ["N", 0.0035, 0.8357, 0.0113], ["N", 0.0037, 0.3359, 0.0129], ["Ga", 0.1666, 0.6679, 0.0525], ["Ga", 0.3324, 0.9987, 0.053], ["Ga", 0.1673, 0.167, 0.0526], ["Ga", 0.334, 0.5, 0.0527], ["Ga", 0.4999, 0.8328, 0.0538], ["Ga", 0.4976, 0.3334, 0.0538], ["Ga", 0.6671, 0.6661, 0.0532], ["Ga", 0.8336, 0.9999, 0.0537], ["Ga", 0.6666, 0.1645, 0.0542], ["Ga", 0.8363, 0.5029, 0.0534], ["Ga", 0.0016, 0.834, 0.0519], ["Ga", 0.0012, 0.3343, 0.0529], ["N", 0.0, 0.5, 0.0664], ["N", 0.1667, 0.8333, 0.0664], ["N", 0.0, 0.0, 0.0664], ["N", 0.1667, 0.3333, 0.0664], ["N", 0.3333, 0.6667, 0.0664], ["N", 0.3333, 0.1667, 0.0664], ["N", 0.5, 0.5, 0.0664], ["N", 0.6667, 0.8333, 0.0664], ["N", 0.5, 0.0, 0.0664], ["N", 0.6667, 0.3333, 0.0664], ["N", 0.8333, 0.6667, 0.0664], ["N", 0.8333, 0.1667, 0.0664], ["Ga", 0.0, 0.5, 0.1066], ["Ga", 0.1667, 0.8333, 0.1066], ["Ga", 0.0, 0.0, 0.1066], ["Ga", 0.1667, 0.3333, 0.1066], ["Ga", 0.3333, 0.6667, 0.1066], ["Ga", 0.3333, 0.1667, 0.1066], ["Ga", 0.5, 0.5, 0.1066], ["Ga", 0.6667, 0.8333, 0.1066], ["Ga", 0.5, 0.0, 0.1066], ["Ga", 0.6667, 0.3333, 0.1066], ["Ga", 0.8333, 0.6667, 0.1066], ["Ga", 0.8333, 0.1667, 0.1066], ["N", 0.1667, 0.6667, 0.1197], ["N", 0.3333, 1.0, 0.1197], ["N", 0.1667, 0.1667, 0.1197], ["N", 0.3333, 0.5, 0.1197], ["N", 0.5, 0.8333, 0.1197], ["N", 0.5, 0.3333, 0.1197], ["N", 0.6667, 0.6667, 0.1197], ["N", 0.8333, 1.0, 0.1197], ["N", 0.6667, 0.1667, 0.1197], ["N", 0.8333, 0.5, 0.1197], ["N", 0.0, 0.8333, 0.1197], ["N", 1.0, 0.3333, 0.1197], ["Ga", 0.1667, 0.6667, 0.1599], ["Ga", 0.3333, 1.0, 0.1599], ["Ga", 0.1667, 0.1667, 0.1599], ["Ga", 0.3333, 0.5, 0.1599], ["Ga", 0.5, 0.8333, 0.1599], ["Ga", 0.5, 0.3333, 0.1599], ["Ga", 0.6667, 0.6667, 0.1599], ["Ga", 0.8333, 1.0, 0.1599], ["Ga", 0.6667, 0.1667, 0.1599], ["Ga", 0.8333, 0.5, 0.1599], ["Ga", 0.0, 0.8333, 0.1599], ["Ga", 1.0, 0.3333, 0.1599], ["N", 0.0, 0.5, 0.173], ["N", 0.1667, 0.8333, 0.173], ["N", 0.0, 0.0, 0.173], ["N", 0.1667, 0.3333, 0.173], ["N", 0.3333, 0.6667, 0.173], ["N", 0.3333, 0.1667, 0.173], ["N", 0.5, 0.5, 0.173], ["N", 0.6667, 0.8333, 0.173], ["N", 0.5, 0.0, 0.173], ["N", 0.6667, 0.3333, 0.173], ["N", 0.8333, 0.6667, 0.173], ["N", 0.8333, 0.1667, 0.173], ["Ga", 0.0, 0.5, 0.2132], ["Ga", 0.1667, 0.8333, 0.2132], ["Ga", 0.0, 0.0, 0.2132], ["Ga", 0.1667, 0.3333, 0.2132], ["Ga", 0.3333, 0.6667, 0.2132], ["Ga", 0.3333, 0.1667, 0.2132], ["Ga", 0.5, 0.5, 0.2132], ["Ga", 0.6667, 0.8333, 0.2132], ["Ga", 0.5, 0.0, 0.2132], ["Ga", 0.6667, 0.3333, 0.2132], ["Ga", 0.8333, 0.6667, 0.2132], ["Ga", 0.8333, 0.1667, 0.2132], ["N", 0.1667, 0.6667, 0.2263], ["N", 0.3333, 1.0, 0.2263], ["N", 0.1667, 0.1667, 0.2263], ["N", 0.3333, 0.5, 0.2263], ["N", 0.5, 0.8333, 0.2263], ["N", 0.5, 0.3333, 0.2263], ["N", 0.6667, 0.6667, 0.2263], ["N", 0.8333, 1.0, 0.2263], ["N", 0.6667, 0.1667, 0.2263], ["N", 0.8333, 0.5, 0.2263], ["N", 0.0, 0.8333, 0.2263], ["N", 1.0, 0.3333, 0.2263], ["H", 0.3333, 1.0, 0.2472], ["H", 0.1667, 0.1667, 0.2472], ["H", 0.3333, 0.5, 0.2472], ["H", 0.5, 0.8333, 0.2472], ["H", 0.6667, 0.6667, 0.2472], ["H", 0.6667, 0.1667, 0.2472], ["H", 0.8333, 0.5, 0.2472], ["H", 0.0, 0.8333, 0.2472], ["H", 1.0, 0.3333, 0.2472], ["O", 0.0638, 0.1486, 0.8536], ["Sr", 0.1652, 0.8024, 0.7363], ["O", 0.6794, 0.4954, 0.7302], ["Sr", 0.197, 0.7625, 0.9015], ["O", 0.0622, 0.2242, 0.7189], ["O", 0.1473, 0.818, 0.792], ["O", 0.4377, 0.9499, 0.8018], ["O", 0.5025, 0.769, 0.8317], ["O", 0.4887, 0.0905, 0.6684], ["O", 0.2687, 0.0437, 0.8386], ["O", 0.5304, 0.9859, 0.6138], ["O", 0.6492, 0.8105, 0.9641], ["O", 0.7544, 0.6851, 0.9079], ["O", 0.1929, 0.8572, 0.9589], ["Sr", 0.25, 0.6698, 0.8062], ["O", 0.9763, 0.2986, 0.9177], ["O", 0.876, 0.7869, 0.7971], ["Ti", 0.087, 0.1532, 0.6304], ["O", 0.1795, 0.834, 0.6147], ["Sr", 0.4624, 0.298, 0.6459], ["O", 0.333, 0.6773, 0.9631], ["O", 0.5026, 0.4438, 0.8023], ["O", 0.5155, 0.6798, 0.9233], ["O", 0.3154, 0.2587, 0.8793], ["O", 0.0026, 0.5523, 0.8131], ["Ti", 0.8641, 0.7439, 0.8745], ["Sr", 0.9097, 0.9907, 0.8158], ["O", 0.2223, 0.8735, 0.6859], ["O", 0.8293, 0.9811, 0.7525], ["Ti", 0.3628, 0.0454, 0.6949], ["O", 0.9765, 0.4855, 0.6113], ["O", 0.7597, 0.5024, 0.7934], ["Sr", 0.4636, 0.2969, 0.7496], ["Ti", 0.0242, 0.3876, 0.6371], ["O", 0.4967, 0.6707, 0.7808], ["O", 0.937, 0.3656, 0.8556], ["Ti", 0.1483, 0.0938, 0.8797], ["O", 0.2977, 0.4872, 0.8253], ["O", 0.9395, 0.6492, 0.7573], ["Sr", 0.8095, 0.3114, 0.8063], ["O", 0.2633, 0.6501, 0.7439], ["O", 0.4652, 0.4735, 0.6129], ["O", 0.8558, 0.6282, 0.843], ["O", 0.8135, 0.8623, 0.8608], ["Ti", 0.01, 0.0955, 0.7481], ["O", 0.973, 0.9855, 0.6133], ["Ti", 0.4786, 0.589, 0.8169], ["Sr", 0.6276, 0.0283, 0.7528], ["Sr", 0.4779, 0.1581, 0.8726], ["O", 0.3883, 0.482, 0.6636], ["O", 0.9034, 0.1932, 0.6149], ["Sr", 0.5748, 0.5677, 0.6946], ["O", 0.2145, 0.5473, 0.9129], ["O", 0.324, 0.2004, 0.695], ["O", 0.3244, 0.1253, 0.7834], ["O", 0.0801, 0.1222, 0.911], ["O", 0.4411, 0.8857, 0.9159], ["O", 0.7302, 0.0521, 0.8057], ["Sr", 0.6986, 0.1342, 0.6445], ["O", 0.8356, 0.1781, 0.9636], ["Ti", 0.8001, 0.4729, 0.6338], ["O", 0.8212, 0.6738, 0.9602], ["Ti", 0.917, 0.1188, 0.9386], ["Ti", 0.2897, 0.9868, 0.8052], ["O", 0.0835, 0.0451, 0.6627], ["Ti", 0.1343, 0.139, 0.6951], ["Ti", 0.9822, 0.5476, 0.8547], ["O", 0.6363, 0.3285, 0.8387], ["O", 0.0837, 0.0093, 0.7236], ["O", 0.1712, 0.3558, 0.6127], ["O", 0.5896, 0.5882, 0.8456], ["O", 0.7363, 0.2857, 0.757], ["Ti", 0.3355, 0.5075, 0.6308], ["Sr", 0.8512, 0.1359, 0.8763], ["O", 0.604, 0.0262, 0.8586], ["Ti", 0.4819, 0.8091, 0.9447], ["Sr", 0.3372, 0.3043, 0.9308], ["Sr", 0.5882, 0.791, 0.8807], ["O", 0.8757, 0.3754, 0.6562], ["O", 0.6625, 0.323, 0.6148], ["Sr", 0.1793, 0.4196, 0.8706], ["O", 0.384, 0.4656, 0.7322], ["O", 0.1801, 0.5371, 0.6514], ["Sr", 0.2663, 0.2536, 0.8169], ["O", 0.9413, 0.48, 0.7165], ["O", 0.422, 0.0356, 0.7287], ["Ti", 0.5718, 0.9533, 0.8249], ["O", 0.9404, 0.5902, 0.8901], ["O", 0.5631, 0.7487, 0.7242], ["O", 0.2923, 0.0282, 0.9102], ["O", 0.1701, 0.6422, 0.8574], ["Ti", 0.656, 0.6702, 0.9424], ["O", 0.9815, 0.0296, 0.9633], ["O", 0.3766, 0.1608, 0.9627], ["Ti", 0.1072, 0.443, 0.9396], ["Sr", 0.3405, 0.8256, 0.6433], ["Ti", 0.4231, 0.0591, 0.937], ["Sr", 0.7354, 0.7203, 0.7571], ["Ti", 0.6648, 0.4882, 0.8257], ["O", 0.3812, 0.6716, 0.6126], ["Sr", 0.0142, 0.8233, 0.6438], ["O", 0.7036, 0.4934, 0.6604], ["O", 0.2571, 0.1683, 0.6159], ["O", 0.0032, 0.5034, 0.9598], ["Ti", 0.9443, 0.6708, 0.7952], ["Ti", 0.8208, 0.4636, 0.7411], ["O", 0.7842, 0.9972, 0.9173], ["Sr", 0.0235, 0.883, 0.9349], ["O", 0.536, 0.5019, 0.96], ["O", 0.5656, 0.2139, 0.9214], ["O", 0.0774, 0.1588, 0.7814], ["O", 0.0436, 0.8786, 0.8828], ["Sr", 0.1357, 0.4574, 0.702], ["O", 0.1763, 0.3496, 0.9606], ["O", 0.0634, 0.2553, 0.6605], ["Sr", 0.8009, 0.4468, 0.9282], ["O", 0.8392, 0.6374, 0.6143], ["O", 0.5074, 0.9809, 0.9637], ["Ti", 0.4168, 0.6307, 0.7453]]}, "structure_after_r2scan": {"lattice_angstrom": [[9.567, 5.524, 0.0], [-9.567, 5.524, 0.0], [0.0, 0.0, 48.739]], "sites_fractional": [["Ga", 0.998, 0.5024, 0.5741], ["Ga", 0.1693, 0.8342, 0.5783], ["Ga", 0.9942, 0.9975, 0.576], ["Ga", 0.1641, 0.3346, 0.5734], ["Ga", 0.336, 0.6657, 0.5761], ["Ga", 0.3199, 0.1637, 0.5779], ["Ga", 0.4943, 0.4949, 0.5767], ["Ga", 0.6622, 0.8329, 0.5695], ["Ga", 0.5027, 0.0019, 0.578], ["Ga", 0.6621, 0.3292, 0.5748], ["Ga", 0.8332, 0.6621, 0.5773], ["Ga", 0.8372, 0.1753, 0.5755], ["N", 0.1697, 0.6689, 0.5631], ["N", 0.3341, 0.0035, 0.5643], ["N", 0.1577, 0.1639, 0.562], ["N", 0.3328, 0.4995, 0.5617], ["N", 0.4968, 0.8334, 0.5617], ["N", 0.4928, 0.3281, 0.5634], ["N", 0.665, 0.6646, 0.564], ["N", 0.8303, 0.0011, 0.5627], ["N", 0.6669, 0.1662, 0.5624], ["N", 0.8281, 0.4978, 0.5617], ["N", 0.9985, 0.8321, 0.564], ["N", 0.002, 0.3387, 0.5608], ["Ga", 0.1674, 0.6676, 0.523], ["Ga", 0.3336, 0.0008, 0.5238], ["Ga", 0.1662, 0.1664, 0.5223], ["Ga", 0.3334, 0.5003, 0.5222], ["Ga", 0.4977, 0.8337, 0.5218], ["Ga", 0.4983, 0.3317, 0.5231], ["Ga", 0.6667, 0.6644, 0.5225], ["Ga", 0.8348, 0.002, 0.522], ["Ga", 0.6663, 0.1663, 0.5227], ["Ga", 0.8325, 0.4994, 0.5222], ["Ga", 0.0004, 0.8329, 0.5234], ["Ga", 0.0005, 0.3344, 0.5217], ["N", 0.0, 0.5, 0.5093], ["N", 0.1667, 0.8333, 0.5093], ["N", 0.0, 0.0, 0.5093], ["N", 0.1667, 0.3333, 0.5093], ["N", 0.3333, 0.6667, 0.5093], ["N", 0.3333, 0.1667, 0.5093], ["N", 0.5, 0.5, 0.5093], ["N", 0.6667, 0.8333, 0.5093], ["N", 0.5, 0.0, 0.5093], ["N", 0.6667, 0.3333, 0.5093], ["N", 0.8333, 0.6667, 0.5093], ["N", 0.8333, 0.1667, 0.5093], ["Ga", 0.0, 0.5, 0.4691], ["Ga", 0.1667, 0.8333, 0.4691], ["Ga", 0.0, 0.0, 0.4691], ["Ga", 0.1667, 0.3333, 0.4691], ["Ga", 0.3333, 0.6667, 0.4691], ["Ga", 0.3333, 0.1667, 0.4691], ["Ga", 0.5, 0.5, 0.4691], ["Ga", 0.6667, 0.8333, 0.4691], ["Ga", 0.5, 0.0, 0.4691], ["Ga", 0.6667, 0.3333, 0.4691], ["Ga", 0.8333, 0.6667, 0.4691], ["Ga", 0.8333, 0.1667, 0.4691], ["N", 0.1667, 0.6667, 0.456], ["N", 0.3333, 1.0, 0.456], ["N", 0.1667, 0.1667, 0.456], ["N", 0.3333, 0.5, 0.456], ["N", 0.5, 0.8333, 0.456], ["N", 0.5, 0.3333, 0.456], ["N", 0.6667, 0.6667, 0.456], ["N", 0.8333, 1.0, 0.456], ["N", 0.6667, 0.1667, 0.456], ["N", 0.8333, 0.5, 0.456], ["N", 0.0, 0.8333, 0.456], ["N", 1.0, 0.3333, 0.456], ["Ga", 0.1667, 0.6667, 0.4158], ["Ga", 0.3333, 1.0, 0.4158], ["Ga", 0.1667, 0.1667, 0.4158], ["Ga", 0.3333, 0.5, 0.4158], ["Ga", 0.5, 0.8333, 0.4158], ["Ga", 0.5, 0.3333, 0.4158], ["Ga", 0.6667, 0.6667, 0.4158], ["Ga", 0.8333, 1.0, 0.4158], ["Ga", 0.6667, 0.1667, 0.4158], ["Ga", 0.8333, 0.5, 0.4158], ["Ga", 0.0, 0.8333, 0.4158], ["Ga", 1.0, 0.3333, 0.4158], ["N", 0.0, 0.5, 0.4027], ["N", 0.1667, 0.8333, 0.4027], ["N", 0.0, 0.0, 0.4027], ["N", 0.1667, 0.3333, 0.4027], ["N", 0.3333, 0.6667, 0.4027], ["N", 0.3333, 0.1667, 0.4027], ["N", 0.5, 0.5, 0.4027], ["N", 0.6667, 0.8333, 0.4027], ["N", 0.5, 0.0, 0.4027], ["N", 0.6667, 0.3333, 0.4027], ["N", 0.8333, 0.6667, 0.4027], ["N", 0.8333, 0.1667, 0.4027], ["Ga", 0.0, 0.5, 0.3625], ["Ga", 0.1667, 0.8333, 0.3625], ["Ga", 0.0, 0.0, 0.3625], ["Ga", 0.1667, 0.3333, 0.3625], ["Ga", 0.3333, 0.6667, 0.3625], ["Ga", 0.3333, 0.1667, 0.3625], ["Ga", 0.5, 0.5, 0.3625], ["Ga", 0.6667, 0.8333, 0.3625], ["Ga", 0.5, 0.0, 0.3625], ["Ga", 0.6667, 0.3333, 0.3625], ["Ga", 0.8333, 0.6667, 0.3625], ["Ga", 0.8333, 0.1667, 0.3625], ["N", 0.1667, 0.6667, 0.3494], ["N", 0.3333, 1.0, 0.3494], ["N", 0.1667, 0.1667, 0.3494], ["N", 0.3333, 0.5, 0.3494], ["N", 0.5, 0.8333, 0.3494], ["N", 0.5, 0.3333, 0.3494], ["N", 0.6667, 0.6667, 0.3494], ["N", 0.8333, 1.0, 0.3494], ["N", 0.6667, 0.1667, 0.3494], ["N", 0.8333, 0.5, 0.3494], ["N", 0.0, 0.8333, 0.3494], ["N", 1.0, 0.3333, 0.3494], ["H", 0.3333, 1.0, 0.3285], ["H", 0.1667, 0.1667, 0.3285], ["H", 0.3333, 0.5, 0.3285], ["H", 0.5, 0.8333, 0.3285], ["H", 0.6667, 0.6667, 0.3285], ["H", 0.6667, 0.1667, 0.3285], ["H", 0.8333, 0.5, 0.3285], ["H", 0.0, 0.8333, 0.3285], ["H", 1.0, 0.3333, 0.3285], ["Ga", 0.0056, 0.5018, 0.9988], ["Ga", 0.1713, 0.8355, 0.9964], ["Ga", 0.9965, 0.0001, 0.9984], ["Ga", 0.1681, 0.3309, 0.0007], ["Ga", 0.3374, 0.6723, 0.9989], ["Ga", 0.3332, 0.1608, 0.9991], ["Ga", 0.5046, 0.5019, 0.9984], ["Ga", 0.6689, 0.833, 0.003], ["Ga", 0.501, 0.9994, 0.0005], ["Ga", 0.6664, 0.3331, 0.0077], ["Ga", 0.8339, 0.6692, 0.9972], ["Ga", 0.8382, 0.1686, 0.0012], ["N", 0.1684, 0.6683, 0.0123], ["N", 0.3353, 0.9988, 0.0134], ["N", 0.1676, 0.1632, 0.0125], ["N", 0.3373, 0.5021, 0.0117], ["N", 0.5027, 0.8352, 0.0143], ["N", 0.4984, 0.3331, 0.0131], ["N", 0.6687, 0.6642, 0.0136], ["N", 0.8343, 0.0014, 0.0143], ["N", 0.6693, 0.1673, 0.0137], ["N", 0.8366, 0.5019, 0.0118], ["N", 0.0011, 0.8339, 0.0113], ["N", 0.0046, 0.3372, 0.0138], ["Ga", 0.1675, 0.668, 0.0523], ["Ga", 0.3326, 0.999, 0.0528], ["Ga", 0.1661, 0.1655, 0.0527], ["Ga", 0.3341, 0.5011, 0.0523], ["Ga", 0.4997, 0.8332, 0.0536], ["Ga", 0.4971, 0.3333, 0.0537], ["Ga", 0.6672, 0.6658, 0.0532], ["Ga", 0.8343, 0.0001, 0.0536], ["Ga", 0.6667, 0.1643, 0.0541], ["Ga", 0.8366, 0.5033, 0.0533], ["Ga", 0.0008, 0.8339, 0.0517], ["Ga", 0.0012, 0.3346, 0.0533], ["N", 0.0, 0.5, 0.0664], ["N", 0.1667, 0.8333, 0.0664], ["N", 0.0, 0.0, 0.0664], ["N", 0.1667, 0.3333, 0.0664], ["N", 0.3333, 0.6667, 0.0664], ["N", 0.3333, 0.1667, 0.0664], ["N", 0.5, 0.5, 0.0664], ["N", 0.6667, 0.8333, 0.0664], ["N", 0.5, 0.0, 0.0664], ["N", 0.6667, 0.3333, 0.0664], ["N", 0.8333, 0.6667, 0.0664], ["N", 0.8333, 0.1667, 0.0664], ["Ga", 0.0, 0.5, 0.1066], ["Ga", 0.1667, 0.8333, 0.1066], ["Ga", 0.0, 0.0, 0.1066], ["Ga", 0.1667, 0.3333, 0.1066], ["Ga", 0.3333, 0.6667, 0.1066], ["Ga", 0.3333, 0.1667, 0.1066], ["Ga", 0.5, 0.5, 0.1066], ["Ga", 0.6667, 0.8333, 0.1066], ["Ga", 0.5, 0.0, 0.1066], ["Ga", 0.6667, 0.3333, 0.1066], ["Ga", 0.8333, 0.6667, 0.1066], ["Ga", 0.8333, 0.1667, 0.1066], ["N", 0.1667, 0.6667, 0.1197], ["N", 0.3333, 1.0, 0.1197], ["N", 0.1667, 0.1667, 0.1197], ["N", 0.3333, 0.5, 0.1197], ["N", 0.5, 0.8333, 0.1197], ["N", 0.5, 0.3333, 0.1197], ["N", 0.6667, 0.6667, 0.1197], ["N", 0.8333, 1.0, 0.1197], ["N", 0.6667, 0.1667, 0.1197], ["N", 0.8333, 0.5, 0.1197], ["N", 0.0, 0.8333, 0.1197], ["N", 1.0, 0.3333, 0.1197], ["Ga", 0.1667, 0.6667, 0.1599], ["Ga", 0.3333, 1.0, 0.1599], ["Ga", 0.1667, 0.1667, 0.1599], ["Ga", 0.3333, 0.5, 0.1599], ["Ga", 0.5, 0.8333, 0.1599], ["Ga", 0.5, 0.3333, 0.1599], ["Ga", 0.6667, 0.6667, 0.1599], ["Ga", 0.8333, 1.0, 0.1599], ["Ga", 0.6667, 0.1667, 0.1599], ["Ga", 0.8333, 0.5, 0.1599], ["Ga", 0.0, 0.8333, 0.1599], ["Ga", 1.0, 0.3333, 0.1599], ["N", 0.0, 0.5, 0.173], ["N", 0.1667, 0.8333, 0.173], ["N", 0.0, 0.0, 0.173], ["N", 0.1667, 0.3333, 0.173], ["N", 0.3333, 0.6667, 0.173], ["N", 0.3333, 0.1667, 0.173], ["N", 0.5, 0.5, 0.173], ["N", 0.6667, 0.8333, 0.173], ["N", 0.5, 0.0, 0.173], ["N", 0.6667, 0.3333, 0.173], ["N", 0.8333, 0.6667, 0.173], ["N", 0.8333, 0.1667, 0.173], ["Ga", 0.0, 0.5, 0.2132], ["Ga", 0.1667, 0.8333, 0.2132], ["Ga", 0.0, 0.0, 0.2132], ["Ga", 0.1667, 0.3333, 0.2132], ["Ga", 0.3333, 0.6667, 0.2132], ["Ga", 0.3333, 0.1667, 0.2132], ["Ga", 0.5, 0.5, 0.2132], ["Ga", 0.6667, 0.8333, 0.2132], ["Ga", 0.5, 0.0, 0.2132], ["Ga", 0.6667, 0.3333, 0.2132], ["Ga", 0.8333, 0.6667, 0.2132], ["Ga", 0.8333, 0.1667, 0.2132], ["N", 0.1667, 0.6667, 0.2263], ["N", 0.3333, 1.0, 0.2263], ["N", 0.1667, 0.1667, 0.2263], ["N", 0.3333, 0.5, 0.2263], ["N", 0.5, 0.8333, 0.2263], ["N", 0.5, 0.3333, 0.2263], ["N", 0.6667, 0.6667, 0.2263], ["N", 0.8333, 1.0, 0.2263], ["N", 0.6667, 0.1667, 0.2263], ["N", 0.8333, 0.5, 0.2263], ["N", 0.0, 0.8333, 0.2263], ["N", 1.0, 0.3333, 0.2263], ["H", 0.3333, 1.0, 0.2472], ["H", 0.1667, 0.1667, 0.2472], ["H", 0.3333, 0.5, 0.2472], ["H", 0.5, 0.8333, 0.2472], ["H", 0.6667, 0.6667, 0.2472], ["H", 0.6667, 0.1667, 0.2472], ["H", 0.8333, 0.5, 0.2472], ["H", 0.0, 0.8333, 0.2472], ["H", 1.0, 0.3333, 0.2472], ["O", 0.0324, 0.1689, 0.8509], ["Sr", 0.1826, 0.7794, 0.7394], ["O", 0.7064, 0.4941, 0.7295], ["Sr", 0.1937, 0.7043, 0.9219], ["O", 0.1161, 0.1933, 0.7158], ["O", 0.1458, 0.8206, 0.7911], ["O", 0.3992, 0.9781, 0.8193], ["O", 0.4923, 0.7887, 0.8306], ["O", 0.5082, 0.0353, 0.673], ["O", 0.1926, 0.0499, 0.8358], ["O", 0.5287, 0.9892, 0.614], ["O", 0.6604, 0.8154, 0.9654], ["O", 0.7572, 0.7114, 0.9086], ["O", 0.187, 0.8531, 0.9599], ["Sr", 0.2393, 0.7027, 0.8215], ["O", 0.9368, 0.2688, 0.9178], ["O", 0.8802, 0.795, 0.7945], ["Ti", 0.0997, 0.1556, 0.6332], ["O", 0.1766, 0.8346, 0.6153], ["Sr", 0.4571, 0.2783, 0.644], ["O", 0.3605, 0.715, 0.9624], ["O", 0.486, 0.45, 0.806], ["O", 0.5158, 0.6847, 0.9238], ["O", 0.2708, 0.2433, 0.8806], ["O", 0.9933, 0.582, 0.8218], ["Ti", 0.8336, 0.7644, 0.874], ["Sr", 0.8839, 0.9886, 0.8148], ["O", 0.2239, 0.9141, 0.6937], ["O", 0.8379, 0.9895, 0.7449], ["Ti", 0.4084, 0.0374, 0.7011], ["O", 0.9781, 0.4975, 0.6113], ["O", 0.7467, 0.51, 0.799], ["Sr", 0.524, 0.3425, 0.7648], ["Ti", 0.0092, 0.3798, 0.6347], ["O", 0.5057, 0.6869, 0.7804], ["O", 0.917, 0.3798, 0.8615], ["Ti", 0.1027, 0.0883, 0.8746], ["O", 0.287, 0.5096, 0.8253], ["O", 0.9485, 0.6244, 0.7598], ["Sr", 0.8069, 0.3313, 0.8137], ["O", 0.2833, 0.6294, 0.7327], ["O", 0.4617, 0.4691, 0.6134], ["O", 0.819, 0.6136, 0.853], ["O", 0.7856, 0.8871, 0.8605], ["Ti", 0.0221, 0.0829, 0.7466], ["O", 0.9752, 0.9979, 0.6146], ["Ti", 0.4699, 0.6057, 0.8162], ["Sr", 0.6612, 0.0479, 0.7553], ["Sr", 0.4317, 0.1328, 0.8726], ["O", 0.3558, 0.4309, 0.6636], ["O", 0.8839, 0.2107, 0.6112], ["Sr", 0.5428, 0.4942, 0.6974], ["O", 0.2017, 0.4832, 0.9191], ["O", 0.3713, 0.1887, 0.7], ["O", 0.3202, 0.1406, 0.7837], ["O", 0.0092, 0.0839, 0.907], ["O", 0.4358, 0.8864, 0.9154], ["O", 0.711, 0.07, 0.8062], ["Sr", 0.7146, 0.112, 0.6457], ["O", 0.8602, 0.1902, 0.9645], ["Ti", 0.7908, 0.4666, 0.6331], ["O", 0.8137, 0.6583, 0.9597], ["Ti", 0.8851, 0.0825, 0.9379], ["Ti", 0.2528, 0.9981, 0.806], ["O", 0.1208, 0.0606, 0.6645], ["Ti", 0.1751, 0.0754, 0.7003], ["Ti", 0.9724, 0.5631, 0.8654], ["O", 0.6038, 0.3261, 0.8418], ["O", 0.07, 0.9551, 0.731], ["O", 0.1666, 0.3444, 0.6125], ["O", 0.5774, 0.611, 0.8468], ["O", 0.7472, 0.2955, 0.7616], ["Ti", 0.3251, 0.4932, 0.6316], ["Sr", 0.8253, 0.1333, 0.8783], ["O", 0.5914, 0.0327, 0.8619], ["Ti", 0.5149, 0.848, 0.9435], ["Sr", 0.3343, 0.3243, 0.9303], ["Sr", 0.5527, 0.7908, 0.8806], ["O", 0.8629, 0.3668, 0.6546], ["O", 0.6551, 0.3228, 0.6132], ["Sr", 0.1594, 0.4137, 0.8719], ["O", 0.3989, 0.444, 0.7403], ["O", 0.1753, 0.5204, 0.6509], ["Sr", 0.2377, 0.2724, 0.8132], ["O", 0.96, 0.455, 0.7168], ["O", 0.4417, 0.9911, 0.7341], ["Ti", 0.5576, 0.9737, 0.8278], ["O", 0.9472, 0.5926, 0.9013], ["O", 0.5795, 0.7044, 0.7214], ["O", 0.2704, 0.008, 0.9117], ["O", 0.1632, 0.6411, 0.868], ["Ti", 0.6515, 0.6743, 0.9431], ["O", 0.9587, 0.9993, 0.9615], ["O", 0.3555, 0.1632, 0.962], ["Ti", 0.0651, 0.3841, 0.9427], ["Sr", 0.3427, 0.8218, 0.6422], ["Ti", 0.4042, 0.0614, 0.9372], ["Sr", 0.7834, 0.7416, 0.7474], ["Ti", 0.6458, 0.4939, 0.8309], ["O", 0.376, 0.6637, 0.613], ["Sr", 0.0061, 0.8256, 0.6424], ["O", 0.6884, 0.476, 0.6597], ["O", 0.2634, 0.163, 0.6144], ["O", 0.0084, 0.4983, 0.9603], ["Ti", 0.9394, 0.6716, 0.796], ["Ti", 0.8412, 0.454, 0.7402], ["O", 0.7202, 0.9765, 0.9218], ["Sr", 0.019, 0.8669, 0.9305], ["O", 0.5292, 0.5024, 0.9603], ["O", 0.5374, 0.2171, 0.9197], ["O", 0.0556, 0.1487, 0.7807], ["O", 0.0185, 0.8813, 0.8776], ["Sr", 0.1496, 0.4231, 0.6988], ["O", 0.1609, 0.3176, 0.963], ["O", 0.0185, 0.2281, 0.6559], ["Sr", 0.7799, 0.4325, 0.9321], ["O", 0.8329, 0.6387, 0.6147], ["O", 0.5184, 0.0058, 0.9631], ["Ti", 0.433, 0.6191, 0.7446]]}, "definitions": "The barrier for holes is the channel's valence edge less the insulator's, and that for electrons is the insulator's conduction edge less the channel's. By our own rule, the glass's valence edge passes over one filled level for every 20 anions, which in oxides usually puts it 0.2 to 0.7 eV under the highest, and with nitrogen can put it further. Its conduction edge passes over up to as many empty levels that are spread over fewer than ten atoms.", "run_times": ["r²SCAN and HSE06 on the channel's crystal (4 atoms): 11 s on 16 vCPUs (Intel Xeon).", "melt, quench and vibrations of the glass with PET-MAD, 6 runs (105 atoms): 3,037 to 3,179 s each on 4 vCPUs (AMD EPYC).", "r²SCAN relaxation of the glass in the DFT code, 6 runs (105 atoms): 158 to 1,038 s each on 16 vCPUs (AMD EPYC, Intel Xeon).", "levels of the glass in the DFT code, once with HSE06 and twice with dielectric-dependent PBE0, 6 runs (105 atoms): 430 to 1,844 s each on 16 vCPUs (AMD EPYC, Intel Xeon).", "melt and quench of the insulator on the channel with PET-MAD, 10 runs (287 atoms): 1,172 to 1,411 s each on 16 vCPUs (AMD EPYC).", "r²SCAN relaxation of the stack in the DFT code, 10 runs (377 atoms): 558 to 1,565 s each on 16 vCPUs (Intel Xeon)."]}